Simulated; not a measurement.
{"formula": "CaAg2(CO3)2", "space_group": "R-3", "property": "surface energy and band edges", "of": {"face": "(0 1 -1 8)", "termination": "O, with AgO at 0.28 Å beneath it as cut"}, "method": {"name": "r²SCAN on a slab, with HSE06 for the band edges that are marked so", "program": "dft", "known_error": "In our tests on ten faces, ionisation energies were on average 0.4 eV off in HSE06 and 0.8 in r²SCAN, and up to 1.1 and 1.7 too low (MgO), and seven faces' affinities 0.3 and 0.4 eV off on average, and up to 0.9 and 1.2; the surface energy is untested."}, "notes": ["The band edges are the crystal's own, and leave out the face's states in the gap.", "The cut isn't flat, but goes round some atoms.", "The slab is bare and stoichiometric. A learned potential (PET-OMat) chose its cut and starting positions, from which r²SCAN relaxed it, with its middle held. A reconstruction may have been missed.", "The remaining notes are on the crystal's structure and ground state.", "r²SCAN puts Cu's and Ag's filled d levels too high, so such a compound's gap is typically 0.8 to 1.5 eV too narrow, and can close."], "structure": {"cell": {"a": 5.183, "c": 17.741}, "sites": [["Ag", "6c", 0, 0, 0.199], ["Ca", "3a", 0, 0, 0], ["C", "6c", 0, 0, 0.4143], ["O", "18f", 0.0547, 0.271, 0.5855]], "relaxed_in": "r²SCAN", "starting_structure": "a calculated one, made by putting other elements into a structure from the Materials Project or the Crystallography Open Database and relaxing it with the learned potential PET-OMat", "slab": {"atoms": 99, "thickness_A": 17.9, "surface_cell": {"a": 5.18, "b": 13.35, "gamma": 90.0}}}, "values": {"surface_energy_J_per_m2": 0.32, "ionisation_energy_eV": 5.82, "electron_affinity_eV": 3.82, "ionisation_energy_hse06_eV": 6.7, "electron_affinity_hse06_eV": 3.4, "gap_at_face_eV": 1.65, "filled_surface_states_above_valence_top_eV": 0.35, "tensile_surface_stress_averaged_over_directions_N_per_m": 0.4, "outer_atoms_move_out_from_slab_middle_A": {"O": -0.18}}, "ground_state": {"method": "r²SCAN", "program": "dft", "energy_above_hull_meV_per_atom": 27, "magnetic_order": "none"}, "notes_on_the_results": {"notes": ["The cut breaks 2.9 Ag–O (2.39 Å) and 2.9 Ca–O (2.32 Å) bonds per nm², besides 14.5 Ag–O (2.77 Å) contacts, for the two new faces together."]}, "run_times": {"this_property": ["The learned potential PET-OMat, first guess at the structure, which DFT may not use (11 atoms): 11 s on 4 vCPUs (AMD EPYC).", "The learned potential PET-OMat, screening and relaxations of candidate slabs, 3 runs (at most 128 atoms): from 94 s (1 face) to 9.9 min (14 faces) on 16 vCPUs (AMD EPYC), summing to 14 min.", "r²SCAN relaxation in a fixed cell, 6 runs (cell with vacuum): from 16 s (22 atoms, 16 k-points, 6 steps) to 1.7 min (99 atoms, 8 k-points, 8 steps) on 16 vCPUs, summing to 4.1 min.", "r²SCAN single point, 6 runs: from 8 s (22 atoms, 9 k-points, cell with vacuum) to 24 s (11 atoms, 104 k-points) on 4 vCPUs (Intel Xeon), summing to 1.7 min.", "r²SCAN single point, 6 runs (cell with vacuum): from 12 s (66 atoms, 3 k-points) to 37 s (99 atoms, 8 k-points) on 16 vCPUs, summing to 2.2 min.", "r²SCAN single point with band energies, 3 runs (cell with vacuum): from 10 s (33 atoms, 16 k-points, bands at 14 k-points) to 1.9 min (66 atoms, 12 k-points, bands at 22 k-points) on 16 vCPUs, summing to 3.8 min.", "r²SCAN single point with band energies, 2 runs (11 atoms, bands at 1 k-point): 8 s (81 k-points) and 8 s (4×4×4 k-mesh) on 4 vCPUs (Intel Xeon).", "HSE06 single point with band energies (11 atoms, 81 k-points, bands at 2 k-points): 26 s on 16 vCPUs (Intel Xeon).", "HSE06 single point, 3 runs (cell with vacuum): from 11 s (22 atoms, 9 k-points) to 2.4 min (66 atoms, 3 k-points) on 16 vCPUs, summing to 4.2 min.", "Together these used 7.7 vCPU-hours.", "These runs were for 3 cuts of its faces together."]}}